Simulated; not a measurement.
{"formula": "Mg2SiO4", "space_group": "I-42d", "property": "refractive index and optical absorption", "method": {"name": "r²SCAN by independent particles, moved to HSE06's gap, without excitons, local fields, phonons or spin–orbit coupling", "program": "dft", "known_error": "In our tests on 54 crystals with direct gaps over 1.2 eV, it missed the refractive index measured below the gap by 3% on average, while Abbe numbers were about a quarter too high, and absorption near the edge was often only half the measured."}, "notes": ["The onsets share the error of HSE06's gap. In our tests on 19 crystals other than halides to which it gave over 6 eV, HSE06 missed the measured gap, mostly an edge of absorption, by 0.65 eV on average, and was usually too narrow.", "The remaining notes are on the crystal's structure and ground state.", "The gap in r²SCAN is typically 20 to 30% too narrow, by our tests."], "values": {"refractive_index_at_long_wavelengths": 1.61, "electronic_permittivity": 2.59, "refractive_index_at_589_nm": 1.62, "birefringence_at_long_wavelengths": 0.005, "birefringence_at_589_nm": 0.005, "abbe_number": 71, "onset_of_direct_absorption_at_1_per_μm_eV": 6.77, "onset_above_band_gap_eV": 0.38, "onset_of_direct_absorption_at_10_per_μm_eV": 7.53, "direct_absorption_at_589_nm_per_μm": 0, "efficiency_of_an_ideal_solar_cell_0.5_μm_thick_by_direct_absorption_percent": 0.0}, "measured": ["Measured on Mg2SiO4 (forsterite): refractive index 1.65 (approximate mean index).", "Measured on Mg2SiO4 (forsterite): refractive index 1.67 (at 589 nm, single value for birefringent crystal).", "Measured on Mg2SiO4 (forsterite, Pnma): size of the birefringence 0.035 (at 589 nm, gamma minus alpha).", "Measured on Mg2SiO4 (forsterite, Pnma): size of the birefringence 0.035 (at 589 nm)."], "structure": {"cell": {"a": 6.933, "c": 6.442}, "sites": [["Mg", "8d", 0.3146, 0.25, 0.125], ["Si", "4a", 0, 0, 0], ["O", "16e", 0.016, 0.1992, 0.8652]], "relaxed_in": "r²SCAN", "starting_structure": "a calculated one from the Alexandria database"}, "ground_state": {"method": "r²SCAN", "program": "dft", "energy_above_hull_meV_per_atom": 59, "magnetic_order": "none"}, "notes_on_the_results": {"notes": ["Every transition is moved up by 1.05 eV, which makes the least direct gap 6.44 eV, as in HSE06. The band gap in HSE06 is 6.39 eV, and without phonons nothing is absorbed between the two.", "The transition across r²SCAN's least direct gap, at Γ, is weak: its Kane energy 2|p|²/m is 0.39 eV, as a mean over polarisations (0.59 across c and 0.00 along c). That is summed over the 2 transitions within about 0.03 eV of the lowest. The first transition at that point whose mean Kane energy is 1 eV or more lies 0.50 eV higher.", "Direct absorption that is under 1 per μm, but can still matter in a thick piece, begins at the least direct gap of 6.44 eV.", "Some polarisation reaches 1 per μm at 6.67 eV, and at 6.91 eV all of them do, a spread of 0.24 eV. By axis, it is first reached at 6.91 eV across c and 6.67 eV along c.", "Up to 13 eV, the mean ε₂, smoothed by 0.1 eV, has a peak of 3.2 at 12.1 eV.", "The remaining notes are on the crystal's structure and ground state.", "The crystal lies 59 meV per atom above another structure of this formula, a measured one (COD 9014297) in space group Pnma."]}, "run_times": {"this_property": ["HSE06 single point with band energies (14 atoms, 32 k-points, bands at 1 k-point): 11 s on 16 vCPUs (AMD EPYC).", "r²SCAN single point with independent-particle optics (14 atoms, 5×5×5 k-mesh, 85 bands, k·p interpolation between the k-points): 31 s on 4 vCPUs (AMD EPYC).", "r²SCAN single point with independent-particle optics (14 atoms, 5×5×5 k-mesh, 1 k-point for the optics, 25 empty bands): 9 s on 4 vCPUs (AMD EPYC).", "Together these used 5.6 vCPU-minutes."]}}